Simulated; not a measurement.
{"formula": "ZrW2O8", "space_group": "P2_13", "property": "point defect", "of": {"defect": "Al on Zr's site"}, "method": {"name": "HSE06 supercell at one k-point, with the atoms held where r²SCAN left them after a search in PBEsol, and corrected for its size", "program": "VASP 6.6.1, with our DFT code for the band gap and the permittivities, and pydefect 0.10.1 for the correction", "known_error": "Only two deep acceptors' levels were checked, which were 0.06 and 0.13 eV deeper than measured; it binds localised holes less deeply than our study in r²SCAN, by up to 2 eV in the widest gaps."}, "notes": ["Charges from +1 to −1 were calculated, in a supercell of 88 atoms whose images lie 13.0 Å apart. There, at one mean-value k-point, away from Γ, VASP relaxed eight defect structures with PBEsol, and then, with r²SCAN, the best at each charge that the defect held. A relaxation stops, often at its first step in the second functional, once it is predicted to gain under 4 meV more in the first or 8 meV in the second, and that gain is counted. One that runs out of steps may have up to 50 meV left. The size correction (after Kumagai and Oba) uses a static permittivity of 11.5.", "Only the nearest neighbours are listed, so longer bonds may be left out.", "In such a compound of W, HSE06's gap may be too wide as well as too narrow, and the levels' depths err with it.", "The remaining notes are on the crystal's structure and ground state.", "In a wide-gap oxide of Ti, V, Nb, Ta, Mo or W, the gap in r²SCAN is typically 0 to 15% below the measured edge of absorption, by our tests."], "caution": "Some of these results are doubtful; see the notes after them.", "values": {"host_band_gap_eV": 5.18, "stable_charges": [0, -1], "further_charges_may_be_stable": true, "transition_levels": [{"charges": "0/-1", "above_valence_band_eV": 1.32, "below_conduction_band_eV": 3.86}]}, "structure": {"cell": {"a": 9.21}, "sites": [["Zr", "4a", 0.2516, 0.2516, 0.2516], ["W", "4a", 0.5914, 0.5914, 0.5914], ["W", "4a", 0.8497, 0.8497, 0.8497], ["O", "4a", 0.484, 0.484, 0.484], ["O", "4a", 0.7409, 0.7409, 0.7409], ["O", "12b", 0.036, 0.8064, 0.8166], ["O", "12b", 0.0442, 0.3036, 0.188]], "relaxed_in": "r²SCAN", "starting_structure": "a measured one from the Crystallography Open Database"}, "ground_state": {"method": "r²SCAN", "program": "our DFT code", "energy_above_hull_meV_per_atom": 47, "magnetic_order": "none"}, "notes_on_the_results": {"notes": ["VASP then ran HSE06 on three of the defect's structures and on the perfect cell, with the atoms held. Those are the states that were stable in r²SCAN or might become so, and the hybrid hasn't tested any other charge. The valence-band top is the perfect cell's highest level, moved by r²SCAN's step from its k-point to the true top, and the gap of 5.2 eV is HSE06's by our DFT code. These values leave out spin–orbit coupling, which narrows the ground state's gap by 0.04 eV.", "As the Fermi level rises through the gap, the defect's charge goes from 0 to −1. (0/−1) lies 1.32 eV above the valence-band top and 3.86 eV below the conduction-band bottom. No positive state was found to be stable in the gap (but no starting structure put a second hole into the first one's distortion).", "Counting from the valence-band top, the study from r²SCAN's energies, in the same gap, has (0/−1) at 1.76 eV. That study's energy at a charge of 0 isn't plain r²SCAN's, whose self-interaction tends to spread a carrier. The trapped hole's energy is taken from its orbital, as calculated in the same structure without that carrier.", "At a charge of −1, it has 6 O at 1.92 to 1.96 Å, where Zr had 6 O at 2.05 to 2.11 Å. At a charge of 0, with one unpaired electron and 81% of the atoms' spin on two O, it has 6 O at 1.90 to 1.98 Å, where Zr had 6 O at 2.05 to 2.11 Å.", "At a charge of 0, HSE06 leaves a force of 0.9 eV/Å, net of any in the perfect cell, on an atom, so that state might gain up to some tenths of an eV by relaxing. With self-interaction taken out, the study in r²SCAN traps a hole 1.76 eV from the valence-band top, at a charge of 0. Methods can differ by half an eV or more on such a carrier, even on one structure.", "The remaining notes are on the crystal's structure and ground state.", "Another structure of this formula, one built by analogy with a form of ZrMo₂O₈, in space group C2/m, lies 5 meV per atom below the crystal."]}, "run_times": {"this_property": ["Our DFT code, HSE06 single point with band energies (44 atoms, 2×2×2 k-mesh, bands at 1 k-point): 3.4 min on 16 vCPUs (AMD EPYC).", "Our DFT code, r²SCAN single point with band energies (44 atoms, 32 k-points, bands at 4 k-points): 14 s on 16 vCPUs (AMD EPYC).", "Our DFT code, r²SCAN DFPT Γ-point phonons, permittivity and Born charges with their ground state (44 atoms, 3×3×3 k-mesh, further k-points of its own for the field's response): 4.0 min on 16 vCPUs (AMD EPYC).", "pydefect, finite-size charge corrections, 15 runs: 2 to 3 s each on 4 vCPUs, summing to 32 s.", "Its runs, timed or not, include those on the perfect crystal, and the semilocal search for the defect's structures."]}}